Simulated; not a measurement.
{"formula": "LaSc2Ga2", "space_group": "I4/mmm", "property": "magnetic moments under pressure", "method": {"name": "r²SCAN, from cells of slightly less and more volume with the shape and atoms relaxed, at 0 K", "program": "dft", "known_error": "In our tests of r²SCAN on three strongly magnetic metals, the net moment's fall with pressure was within 12% of the measured one in two of them, but three times too small in YFe₂, and in 29 crystals whose d ln m/d ln V was 1 or more, another meta-GGA found no magnetic order in half, and typically differed by a factor of two in the rest."}, "caution": "The crystal's structure or ground state is in some doubt; see the notes after the results.", "structure": {"cell": {"a": 4.456, "c": 12.208}, "sites": [["La", "2a", 0, 0, 0], ["Sc", "4d", 0, 0.5, 0.25], ["Ga", "4e", 0, 0, 0.3969]], "relaxed_in": "r²SCAN", "starting_structure": "a calculated one from the Alexandria database"}, "values": {"log_moment_slope_with_log_volume": 0.26, "hydrostatic_bulk_modulus_GPa": 65.6}, "ground_state": {"method": "r²SCAN", "program": "dft", "energy_above_hull_meV_per_atom": 54, "magnetic_order": "antiferromagnetic", "kind_of_order_is_decided_in_this_method": false}, "notes_on_the_results": {"notes": ["With 2% less and more volume (steps of 0.02 in ln V), and the shape and atoms relaxed, in the same magnetic order, the pressure changes by +1.36 and −1.26 GPa, which is a bulk modulus of 65.6 GPa. Each 1% of volume changes a by 0.38% and c by 0.25%.", "The integral of the spin density's size, which is 0.21 μB per atom, changes by −0.46% when squeezed and by +0.56% when stretched, so d ln m/d ln V is 0.26.", "The remaining notes are on the crystal's structure and ground state.", "The magnetic order is undecided, since the lowest states are too close to rank with confidence. Only some starts reach its moments, and DFT often gives such a metal moments that the real one lacks, so this one's may not be real."]}, "run_times": {"this_property": ["r²SCAN relaxation in a fixed cell, 5 runs (10 atoms, 384 k-points, spin-polarised): from 23 s (1 step) to 60 s (3 steps) on 16 vCPUs (Intel Xeon), summing to 3.0 min."]}}